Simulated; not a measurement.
{"formula": "Bi12FeO20", "space_group": "I222", "property": "refractive index and optical absorption", "method": {"name": "r²SCAN+U by independent particles, moved to HSE06's gap, without excitons, local fields, phonons or spin–orbit coupling", "program": "dft", "known_error": "We have no test on magnets, and in our tests on 54 other crystals with direct gaps over 1.2 eV, it missed the refractive index measured below the gap by 3% on average."}, "notes": ["The onsets share the error of HSE06's gap. In our tests on 44 magnetic insulators of 3d metals, HSE06 missed the measured gap, mostly an edge of absorption, by 0.7 eV on average, and was usually too wide.", "Coordinates of k are in the reciprocal axes of the conventional cell.", "The remaining notes are on the crystal's structure and ground state.", "In our tests on oxides, the gap in r²SCAN with a U missed measured ones by 0.5 eV on average, and was about as often too wide as too narrow.", "r²SCAN+U can choose the wrong magnetic order, or give one to a crystal that really has none.", "With a U, an order of the d orbitals can distort a crystal far more than it really does."], "caution": "Some of these results are doubtful; see the notes after them.", "values": {"refractive_index_at_long_wavelengths": 2.34, "electronic_permittivity": 5.46, "refractive_index_at_589_nm": 2.4, "refractive_index_at_589_nm_by_polarisation": {"along a": 2.45, "along b": 2.43, "along c": 2.33}, "birefringence_at_long_wavelengths": 0.037, "birefringence_at_589_nm": 0.119, "abbe_number": null, "onset_of_direct_absorption_at_1_per_μm_eV": 1.97, "onset_above_band_gap_eV": 0.14, "onset_of_direct_absorption_at_10_per_μm_eV": 4.33, "direct_absorption_at_589_nm_per_μm": 0.23, "efficiency_of_an_ideal_solar_cell_0.5_μm_thick_by_direct_absorption_percent": 16.5}, "structure": {"cell": {"a": 10.168, "b": 10.181, "c": 10.26}, "sites": [["Bi", "8k", 0.0177, 0.1761, 0.6811], ["Bi", "8k", 0.1752, 0.3183, 0.9825], ["Bi", "8k", 0.1805, 0.4829, 0.322], ["Fe", "2a", 0, 0, 0], ["O", "8k", 0.0112, 0.3688, 0.2558], ["O", "8k", 0.0864, 0.1103, 0.1078], ["O", "8k", 0.136, 0.2518, 0.5123], ["O", "8k", 0.1959, 0.1969, 0.8031], ["O", "8k", 0.2469, 0.4894, 0.8675]], "relaxed_in": "r²SCAN+U (U = 2.5 eV on Fe)", "starting_structure": "a guess, made by putting other elements into another crystal's structure, and relaxing or resizing it with learned potentials"}, "ground_state": {"method": "r²SCAN+U", "program": "dft", "energy_above_hull_meV_per_atom": 18, "magnetic_order": "ferromagnetic", "kind_of_order_is_decided_in_this_method": false}, "notes_on_the_results": {"notes": ["Every transition is moved up by 1.07 eV, which makes the least direct gap 1.90 eV, as in HSE06. The band gap in HSE06 is 1.82 eV, and without a phonon or the flip of a spin nothing is absorbed between the two.", "The transition across r²SCAN+U's least direct gap, at a point near k = (0.32, 0, 0), is forbidden or nearly so: its Kane energy 2|p|²/m is under 0.01 eV. The first transition at that point whose mean Kane energy is 1 eV or more lies 2.85 eV higher.", "The polarisations' onsets lie close together: their spread, from where one reaches 1 per μm to where all do, is 0.07 eV.", "Up to 9 eV, the mean ε₂, smoothed, has peaks of 0.69 at 2.5 eV and 8.3 at 6.6 eV.", "Light of 589 nm lies above the direct gap, so the index there is the real part of a complex one, which we haven't tested and which can change fast with the wavelength. The mean index doesn't rise from 656 nm to 486, where it is 2.47 and 2.42, so it has no Abbe number.", "Sunlight (AM1.5G) offers 19.0 mA/cm² above the band gap of 1.82 eV, of which a film 500 nm thick on a mirror, with no reflection at its front, absorbs 11.8 by direct transitions. With only the radiative loss of a perfect absorber with that gap, a film's efficiency would be 16.5%. That is as uncertain as the absorption near the edge.", "The shift exceeds the gap that it corrects, so the strength of the absorption near the edge is uncertain. Where that absorption is strong, the index is uncertain too, even at long wavelengths. In a magnet one shift for all transitions is crude, and those within an ion's own shell, which colour many such crystals, are missing. If p, d or f levels of Bi form a band edge, spin–orbit coupling mixes them, which can brighten a weak or forbidden transition, though not one that parity forbids.", "The remaining notes are on the crystal's structure and ground state.", "The crystal's relaxation began in space group I23 with 33 atoms in the primitive cell, and didn't keep that symmetry.", "The magnetic order is undecided, since the lowest states are too close to rank with confidence. The spins lie 8.8 Å or more apart and hardly couple, so they would be paramagnetic at all but the lowest temperatures.", "The gap depends on the order: in r²SCAN+U and on the same k-points, another state, with opposed spins and no net moment, has a gap that is 0.06 eV wider.", "The ground state's band edges weren't searched for again with spin–orbit coupling, so its gap with that may be too wide."]}, "run_times": {"this_property": ["HSE06 single point with band energies (33 atoms, 16 k-points, bands at 5 k-points, spin-polarised): 2.1 min on 32 vCPUs (AMD EPYC).", "r²SCAN+U single point with independent-particle optics, 2 runs (33 atoms, 128 k-points, spin-polarised): 3.4 min (1 k-point for the optics, 49 empty bands) and 55 min (114 empty bands) on 16 vCPUs (AMD EPYC).", "Together these used 17 vCPU-hours."]}}